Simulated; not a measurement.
{"formula": "SrTiO3", "space_group": "I4/mcm", "property": "band gap", "method": {"name": "HSE06, without phonons or spin–orbit coupling, but for the values that name the coupling", "program": "dft", "known_error": "In our tests on 25 oxides of early transition metals to which it gave 2 to 4 eV, HSE06 missed the measured gap, mostly an edge of absorption, by 0.4 eV on average, and was usually too wide."}, "structure": {"cell": {"a": 5.518, "c": 7.827}, "sites": [["Sr", "4b", 0, 0.5, 0.25], ["Ti", "4c", 0, 0, 0], ["O", "4a", 0, 0, 0.25], ["O", "8h", 0.2333, 0.7333, 0]], "relaxed_in": "r²SCAN", "starting_structure": "a calculated one from the Materials Project"}, "values": {"band_gap_eV": 3.39, "gap_type": "direct", "valence_top_at": "Γ", "conduction_bottom_at": "Γ", "least_direct_gap_eV": 3.39, "band_gap_with_spin_orbit_eV": 3.37}, "measured": ["The measured band gap is 3.25 eV, at an unstated temperature, for the crystal whose published structure has space group Pm-3m (quoted by Ricca and Aschauer, arXiv:2202.01073, 2022).", "The measured least direct gap is 3.77 eV, at 300 K, by spectroscopic ellipsometry, on a single crystal, for the crystal whose published structure has space group Pm-3m (Rössle et al., arXiv:1309.1245, 2013).", "A measured gap includes the effects of vibrations and of spin–orbit coupling, which usually narrow it, and an optical one is lower again by the exciton's binding. Where the gap is indirect, a value that isn't said to be direct or indirect may be the lowest direct gap.", "Measured: band gap 3.26 eV (perovskite, single crystal, 3 K, optical absorption).", "Measured: band gap 3.22 eV (perovskite, single crystal, 8 K, photoluminescence)."], "ground_state": {"method": "r²SCAN", "program": "dft", "energy_above_hull_meV_per_atom": 0, "band_gap_eV": 2.31, "magnetic_order": "none"}, "notes_on_the_results": {"notes": ["The gap with spin–orbit coupling is HSE06's, less the 0.02 eV that the coupling takes from the gap in r²SCAN on this structure."]}, "run_times": {"this_property": ["HSE06 single point with band energies (10 atoms, 75 k-points, bands at 4 k-points): 10 s on 16 vCPUs (AMD EPYC).", "r²SCAN+SOC single point with band energies (10 atoms, 75 k-points, with a search for the band edges over many further k-points): 10 s on 16 vCPUs (AMD EPYC).", "Together these used 5.3 vCPU-minutes.", "Of these, the runs added for a study of the band edges with spin–orbit coupling (methods run: r²SCAN+SOC) used 2.7 vCPU-minutes.", "A calculation may also rest on runs that weren't added for it."]}}